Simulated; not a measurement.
{"formula": "BaCaAsI", "space_group": "R3m", "property": "orbital make-up of the electronic states", "method": {"name": "r²SCAN+rVV10, with Löwdin's projections of the states", "program": "our DFT code", "known_error": "In our tests on 61 crystals, our DFT code and VASP agreed within 0.05 eV on a centre and 1 point on a share nine times in ten, but another choice of orbitals often changes a share by 10 to 60% of itself, and typically moves a centre by 0.1 eV, or by 0.3 for an early metal's d and 0.7 for a metal's p."}, "notes": ["Our DFT code projects the states on free atoms' orbitals, made orthogonal by Löwdin's method, and our own script averages over energy, so counts and shares are approximate.", "A shell's centre is the mean energy of the middle 80% of its filled states, over all its element's atoms, and its marks are the means around their 10% and 90% points. Its count includes its share of the bonds, so a formally empty shell has one too.", "Energies are from the valence-band top, and states are counted down to −17 eV. A shell may have gaps between its marks, so its centre is a mean and needn't be a level. Weight in a distant band can pull a mark far out, and the centre too.", "The shares of the highest filled and the lowest empty state are means over any states that are degenerate with them. Those within 0.3 eV can differ, since a flatter band nearby can outweigh that state.", "The rest of the states lies in shells that aren't named, such as most elements' outer s, or in no orbital, as between the atoms. Most metals' empty p shells aren't projected on, so their neighbours' counts and shares take in part of that weight.", "The empty d shells of Ba and Ca are projected on for the shares, and not for the counts.", "The d shells of Ba and Ca are wide enough to take in part of the neighbours' states, so their weight in the filled states can be too high.", "These states are calculated without spin–orbit coupling, which would split Ba 5p and I 5p.", "The remaining notes are on the crystal's structure and ground state.", "The gap in r²SCAN+rVV10 is typically 20 to 30% too narrow, by our tests."], "values": {"filled_shells": {"Ba 5p": {"electrons_per_atom": 6.0, "centre_eV": -12.8, "lower_mark_eV": -13.2, "upper_mark_eV": -12.4}, "As 4s": {"electrons_per_atom": 1.8, "centre_eV": -8.52, "lower_mark_eV": -9.2, "upper_mark_eV": -8.4}, "As 4p": {"electrons_per_atom": 5.0, "centre_eV": -0.49, "lower_mark_eV": -1.2, "upper_mark_eV": -0.1}, "I 5p": {"electrons_per_atom": 5.7, "centre_eV": -3.51, "lower_mark_eV": -4.1, "upper_mark_eV": -2.9}}, "shares_within_0.3_eV_of_the_valence_band_top_percent": {"As 4p": 72, "Ba 5d": 13, "Ca 3d": 11, "I 5p": 1, "the rest": 3}, "shares_within_0.3_eV_of_the_conduction_band_bottom_percent": {"Ba 5d": 59, "Ca 3d": 31, "As 4p": 3, "I 5p": 1, "the rest": 6}, "shares_of_the_highest_filled_state_percent": {"As 4p": 68, "Ba 5d": 13, "Ca 3d": 13, "I 5p": 4, "the rest": 1}, "shares_of_the_lowest_empty_state_percent": {"Ba 5d": 60, "Ca 3d": 33, "As 4p": 2, "the rest": 6}}, "structure": {"cell": {"a": 4.575, "c": 23.561}, "sites": [["Ba", "3a", 0, 0, 0], ["Ca", "3a", 0, 0, 0.4667], ["As", "3a", 0, 0, 0.7425], ["I", "3a", 0, 0, 0.2261]], "relaxed_in": "r²SCAN+rVV10", "starting_structure": "a calculated one from the Open Quantum Materials Database"}, "ground_state": {"method": "r²SCAN+rVV10", "program": "our DFT code", "energy_above_hull_meV_per_atom": 25, "magnetic_order": "none"}, "notes_on_the_results": {"notes": ["The highest energy at which Ba 5p holds most of the states is −12.58 eV, and the next band begins 3.85 eV above that."]}, "run_times": {"this_property": ["Our DFT code, r²SCAN+rVV10 single point with density of states, 2 runs (4 atoms, 7×7×7 k-mesh, 14×14×14 k-mesh for the density of states): 15 to 27 s each on 16 vCPUs (Intel Xeon).", "Of these, the runs added for the analysis of the shells (methods run: r²SCAN+rVV10) used 4.0 vCPU-minutes.", "Of these, the runs added for the analysis of the band edges (methods run: r²SCAN+rVV10) used 7.2 vCPU-minutes.", "A calculation may also rest on runs that weren't added for it."]}}